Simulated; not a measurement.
{"formula": "BaBiO2(NO3)", "space_group": "Cm", "property": "piezoelectric response", "method": {"name": "r²SCAN, from the Berry phases and stresses of strained cells, the Born charges and the vibrations at Γ, at 0 K", "program": "dft", "known_error": "In our tests of r²SCAN on three crystals like wurtzite, d₃₃ was 2 to 20% from the measured one, and a soft crystal's coefficients, or those whose electrons' and atoms' parts largely cancel, can be much further off."}, "notes": ["The coefficients are the independent ones of one domain, in Voigt's notation, with x along a and y in the plane of a and b. e is for a held strain, and d for a free crystal. Both change sign in the inverted crystal.", "The values leave out spin–orbit coupling."], "caution": "Some of these results are doubtful; see the notes after them.", "structure": {"cell": {"a": 5.741, "b": 15.434, "c": 6.007, "beta": 90.62}, "sites": [["Ba", "4b", 0, 0.1521, 0], ["Bi", "4b", -0.0065, 0.3138, 0.4985], ["N", "2a", 0.4594, 0, 0.0297], ["N", "2a", 0.9763, 0, 0.5332], ["O", "2a", 0.0717, 0, 0.7238], ["O", "2a", 0.2788, 0, 0.1454], ["O", "4b", 0.0472, 0.4293, 0.972], ["O", "4b", 0.2421, 0.2496, 0.7216], ["O", "4b", 0.2443, 0.2515, 0.2758], ["O", "4b", 0.4291, 0.4295, 0.4418]], "relaxed_in": "r²SCAN", "starting_structure": "a calculated one from the Alexandria database"}, "values": {"largest_longitudinal_e_C_per_m2": null, "largest_longitudinal_d_pC_per_N": null, "largest_shear_d_pC_per_N": null, "size_of_hydrostatic_d_pC_per_N": null, "largest_longitudinal_g_mV_m_per_N": null, "largest_thickness_coupling_k2_percent": null, "largest_shear_thickness_coupling_k2_percent": null, "largest_clamped_film_e31f_C_per_m2": null, "largest_harvesting_figure_GPa": null, "e_C_per_m2": null, "d_pC_per_N": null}, "ground_state": {"method": "r²SCAN", "program": "dft", "energy_above_hull_meV_per_atom": 0, "magnetic_order": "none"}, "notes_on_the_results": {"notes": ["The numbers that follow are only as calculated, and are too unsure to count as results. With the atoms free, the lowest eigenvalue of the elastic constants, which counts a shear's constant twice, is 0.7 GPa. That rests on the vibration at 15 cm⁻¹, a small error in which would change it greatly, so the calculation can't tell whether the crystal is mechanically stable. A small error in the forces would change the coefficients e by more than a quarter, mostly through the vibration at 15 cm⁻¹. That vibration's kinetic energy is 91% O.", "Piezoelectric stress coefficients, with x along a and y in the plane of a and b: e₁₁ = −0.09, e₁₂ = 0.13, e₁₃ = 0.05, e₁₅ = 0.02, e₂₄ = −0.39, e₂₆ = −0.20, e₃₁ = −0.02, e₃₂ = 0.08, e₃₃ = 0.19 and e₃₅ = 0.04 C/m².", "Elastic constants, with the atoms free and no field: C₁₁ = 99.0, C₁₂ = 22.1, C₁₃ = 18.4, C₂₂ = 49.5, C₂₃ = 26.0, C₃₃ = 75.4, C₄₄ = 0.3, C₅₅ = 12.3, C₆₆ = 16.8, C₁₅ = −2.1, C₂₅ = 0.7, C₃₅ = 1.6 and C₄₆ = 0.1 GPa.", "The longitudinal e is largest in size along (x, y, z) = (0.22, 0.86, 0.47), at −0.26 C/m². Of that, +0.10 comes from the electrons with the atoms held, and −0.36 from the atoms' shifts, to which the vibration at 15 cm⁻¹ (91% O, by kinetic energy) gives −0.55.", "The coupling k² of a plate's longitudinal thickness vibration is too unsure to count as a result, since a strain or a vibration is so soft that a small error in its stiffness would change it by more than a quarter. A shear thickness vibration's k² is too unsure to count as a result, since a small error in the forces would change it by more than a quarter.", "A clamped film's transverse coefficient e₃₁,f is too unsure to count as a result, since a small error in the forces would change it by more than a quarter.", "The strain coefficients d are too unsure to count one by one, since together they would change by more than a quarter with C₁₁, C₂₂, … C₆₆ each 1 GPa stiffer and the vibrations stiffer by their likely error. Most of that change comes from the elastic constants. So stiffened, the largest longitudinal d would be 2.5 pC/N, a plate's largest voltage coefficient g would be 28.6 mV m/N and the largest shear coefficient would be 3.7 pC/N. The hydrostatic coefficient, which is the polarisation that an equal pressure on all sides gives, is less sensitive, and is 2.8 pC/N in size.", "Those oversensitive figures came out as follows: the longitudinal k² 1.2%, the shear k² 74.4%, e₃₁,f 2.68 C/m², e₃₁,f²/ε 22.0 GPa, the largest longitudinal d 450.6 pC/N, a plate's largest g 1237.1 mV m/N and the largest shear coefficient 1172.4 pC/N.", "The lowest vibration at Γ, at 15 cm⁻¹, is too near zero to tell whether the crystal would distort.", "The remaining notes are on the crystal's structure and ground state.", "Without spin–orbit coupling, a wide gap in r²SCAN of an oxide of Bi is typically within about 10% of the measured edge of absorption."]}, "run_times": {"this_property": ["r²SCAN DFPT Γ-point phonons, permittivity and Born charges with their ground state (16 atoms, 60 k-points, further k-points of its own for the field's response): 48 s on 16 vCPUs (AMD EPYC).", "r²SCAN single point with Berry-phase polarisation, 5 runs (16 atoms, 100 k-points): 23 to 26 s each on 4 vCPUs (AMD EPYC), summing to 2.1 min.", "r²SCAN single point with Berry-phase polarisation, 4 runs (16 atoms, 100 k-points): 11 to 16 s each on 16 vCPUs (AMD EPYC), summing to 52 s.", "Together these used 35 vCPU-minutes."]}}